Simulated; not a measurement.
{"formula": "Fe2CuGa", "space_group": "I4/mmm", "property": "plasma frequency and Fermi velocity", "method": {"name": "r²SCAN", "program": "The DFT code and BoltzTraP2 26.3.1", "known_error": "In our tests on 28 metals, its plasma frequencies missed the measured ones by 13% in the median and were mostly too high, most of all in the magnets Fe and FeSn, at 1.7 and 2.6 times the measured."}, "notes": ["BoltzTraP2 interpolated the bands from 905 irreducible k-points. The sums over the Fermi surface are at 300 K, without spin–orbit coupling. The plasma frequency is Drude's, unscreened. All electrons are taken to have one mean free path λ, which isn't calculated. Correlations that make electrons heavier are left out.", "These are the figures of the magnetic order that is given, and can change much with that order.", "The remaining notes are on the crystal's structure and ground state.", "r²SCAN puts the magnetic metals Cr, Fe and Co too low in energy beside many of their compounds, so one that has been made can seem unstable, most of all where that element is among its competing phases.", "r²SCAN can give a metal moments that are too large, or that the real one lacks, and can choose the wrong order."], "structure": {"cell": {"a": 3.551, "c": 7.732}, "sites": [["Fe", "4d", 0, 0.5, 0.25], ["Cu", "2a", 0, 0, 0], ["Ga", "2b", 0, 0, 0.5]], "relaxed_in": "r²SCAN", "starting_structure": "a calculated one from the Alexandria database"}, "values": {"plasma_frequency_eV": 6.18, "rms_fermi_velocity_1e5_m_per_s": 7.15, "resistivity_times_mean_free_path_1e-16_ohm_m2": 10.7, "lowest_plasma_frequency_eV": 5.96, "highest_plasma_frequency_eV": 6.6, "resistivity_times_mean_free_path_along_best_axis_1e-16_ohm_m2": 10.7, "resistivity_times_mean_free_path_along_worst_axis_1e-16_ohm_m2": 10.8, "spin_polarisation_of_current_percent": 61}, "ground_state": {"method": "r²SCAN", "program": "dft", "energy_above_hull_meV_per_atom": 50, "magnetic_order": "ferromagnetic"}, "notes_on_the_results": {"notes": ["The plasma frequency is 5.96 eV in the ab plane and 6.60 along c, with a root mean square of 6.18.", "The resistivity times λ is 10.7 × 10⁻¹⁶ Ω m² in the ab plane and 10.8 along c, with a harmonic mean of 10.7.", "The mean plasma frequency is 5.54 eV for the majority spin and 2.74 eV for the minority spin, which add in squares. In these sums the two spins have 0.13 and 0.21 states per eV and atom, with root-mean-square velocities of 10.3 and 4.05 × 10⁵ m/s. With one relaxation time, the current's spin polarisation is 61%, in favour of the majority spin."]}, "run_times": {"this_property": ["r²SCAN single point with band energies, 5 runs (4 atoms, 4,500 k-points, spin-polarised): from 9 s (bands at 153 k-points) to 16 s (bands at 320 k-points) on 16 vCPUs (AMD EPYC), summing to 65 s.", "BoltzTraP2, band interpolation and Boltzmann transport, 3 runs (4 atoms, 8 bands): from 13 s (153 irreducible k-points) to 16 s (905 irreducible k-points) on 4 vCPUs (AMD EPYC), summing to 45 s.", "Together these used 20 vCPU-minutes."]}}